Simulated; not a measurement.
{"property": "core-level binding energies and their shifts (XPS)", "surface": "Si(100)-(2×1), with one H on each dimer atom", "species": "Sn(NMe2)4 (tetrakis(dimethylamido)tin), after a reaction on the surface. It is split into C6H18N3Sn (bonded to the surface's Si) and C2H6N (bonded to the surface's Si). Within the adsorbate 1 Sn–N bond opened. Within the slab 1 Si–Si bond opened.", "structure_from": "r²SCAN+rVV10 in our DFT code relaxed it, after a search with a learned potential. That search was for the whole adsorbate and met this product on the way, so other products may lie lower, and the barrier to it wasn't calculated. In that functional it lies at -1.19 eV from the clean slab and the free adsorbate.", "series": ["Core levels of the products of the adsorption of the compounds M(NMe2)4 on Si(100)-(2×1), with one H on each dimer atom, changing the central atom M", "Core levels of the products of the adsorption of Sn(NMe2)4 on H-ended (100) faces, changing the semiconductor", "Core levels of the products of the adsorption of Sn(NMe2)4 on H-ended Si, changing the face", "Core levels of the products of the adsorption of Sn(NMe2)4 on the metals, nitrides and oxides that meet in selective deposition, changing the surface", "Core levels of the products of the adsorption of Sn(NMe2)4 on Si(100), changing how the surface is ended"], "slab": "The slab was cut from the bulk crystal, with 7 atomic layers and an H-capped back. The lowest 2 layers and their H are held. Here its cell has 56 Si, 48 H, Sn, 8 C and 4 N in all, on 1.18 nm², which makes 0.85 of the added species per nm². This is the flat monohydride, whereas a wafer that was last cleaned in HF is rougher and richer in H.", "definition": "A binding energy is the energy that takes one electron out of that atom's core shell, with the other electrons relaxed and the nuclei held, as in the main line of an X-ray photoelectron spectrum (XPS). It counts from the clean face's vacuum level, with the substrate's own lines held where they are on the clean face, as spectra are aligned in practice. A measured spectrum counts from the sample's Fermi level, and so lies several eV lower, so it's the distances between the lines here, the substrate's included, that compare with one. A shift is this line less the other, so that a positive one is a higher binding energy. Its initial-state part is the change in the depth of the shell's Kohn–Sham level without a hole, and its final-state part is the rest, which is negative where the hole is better screened. Satellites, multiplets and vibrations are left out.", "method": "Plane-wave PAW DFT in VASP 6.6.1, in r²SCAN, HSE06 and PBEsol, all on that one structure, with a cutoff of 450 eV, real-space projectors, Gaussian smearing of 0.05 eV, a shifted 2×2 mesh, and the Coulomb kernel cut off across the vacuum. The PAW files are Si_GW, H, Sn_d, C and N_GW. Each energy is the difference of two self-consistent total energies, with and without the hole (ΔSCF). The hole is spherical and has no spin, and the rest of the core is frozen. The runs have no spin. The electron leaves the slab. Our own classical correction turns the thin slab, with a hole in every cell, into a thick solid with one hole. It treats the hole as a charge in a layered dielectric (after Komsa and Pasquarello, Phys. Rev. Lett. 110, 095505, 2013), whose permittivity is the slab's own answer to a field in r²SCAN. With a hole the bands' fillings are held, with few or no empty bands, so VASP's warnings of too few bands and of their order are expected. The energy is minimised until a step gains under 3 meV, or for at most 16 steps (twice, if those still gain over 30), in PBEsol from the ground state's orbitals, and then in each other functional from the last one's. That aims at the state which grows out of the ground state, though where the hole pulls an empty level down, electrons can drift into it. HSE06 took one point of that mesh, plus r²SCAN's change from there to the whole mesh. Charges are Bader's, from critic2, and count the hole's own. They're only a rough guide to a shift, since a hole makes its atom's basin swell, and the border between two atoms of one element moves easily. So a species' gain of Bader electrons overstates what the hole draws from the slab, most of all where its atom is bonded to the surface. A bond here is a distance within about 0.4 Å of the sum of two covalent radii.", "scale": "The calculation gives only differences, so each functional is made to match one measured line of each element, which no shift depends on: Sn 3d5/2 at 484.9 eV from the Fermi level in white tin (as given by the X-Ray Data Booklet), with HSE06 made to match r²SCAN on SnMe4 gas instead; N 1s at 405.52 eV in NH3 gas (as given by Jana and Herbert, 2023); C 1s at 290.84 eV in CH4 gas (as given by Wang and Chong, 2025); Si 2p3/2 at 107.1 eV in SiH4 gas (our estimate from the 107.3 eV that Ozaki et al., 2016 give for Si 2p, which we take for the doublet's centre). ", "known_errors": "Our lab check was on bare and ended faces of Si, Ge, diamond and SiC, small organic molecules on Si and Ge, and bare III–V faces. r²SCAN missed 31 measured shifts between two lines of one element in one sample by 0.12 eV on average, or 25% of their mean size (HSE06 by 0.12 eV and PBEsol by 0.14 eV), and by 0.6 at most, and had the right sign in 24 of the 25 of 0.2 eV or more. It missed 6 distances between lines of unlike elements by 0.17 eV on average, or 0.06% (HSE06 by 0.16 eV and PBEsol by 0.24 eV), and by 0.3 at most. In a change of those from one species or surface to another it missed by 0.23 eV, or 25% of the changes' mean size. That met our own marks. It had no case like this one, with such a species on this sort of substrate, so these values' errors may be larger. The scale of Sn is set in a metallic crystal, and carries over to other materials less well. On such scales r²SCAN's binding energies of gases were off from measurements by -0.1 to +0.1 eV for Sn, -1.2 to -0.3 eV for Ti, -1.1 to -0.3 eV for Cr, +0.3 to +0.4 eV for Fe and +0.2 to +0.9 eV for Co (at most 0.3%), and no other element was tested. A distance between such a line and another element's has that error too, and shifts between like compounds should be surer. On the molecules by which we chose the PAW files, r²SCAN's shifts differed on average from those of all-electron PySCF, whose whole core relaxes, by 0.03 eV for Sn (1%; 5 molecules; 0.17 eV in the final-state part alone), 0.04 eV for N (1%; 8 molecules; 0.02 eV in the final-state part alone), 0.05 eV for C (1%; 10 molecules; 0.03 eV in the final-state part alone) and 0.18 eV for Si (7%; 6 molecules; 0.11 eV in the final-state part alone). In tests on a few insulators and semiconductors, a line moved by 0.03 eV on average and 0.16 at most with the holes twice as far apart, at the same coverage (21 holes, in PBEsol); by 0.03 eV on average and 0.10 at most with a thicker slab (9 holes, in PBEsol); by 0.01 eV on average and 0.08 at most with a finer k-mesh (15 holes, in PBEsol); by 0.03 eV on average and 0.13 at most with a cutoff of 600 eV and exact projectors (9 holes, in r²SCAN). No shift of a surface species from a free molecule was checked against measurements, and such a one also has the error of the face's vacuum level. The lines are for this coverage, and include the field of the species in the other cells. In three PBEsol tests outside metals, a quarter of the coverage moved a line by 0.14 to 0.37 eV, or 14 to 27% of the species' change to the vacuum level. A line also depends on its structure: bonds 0.02 Å shorter moved one molecule's Hf 4f by 0.22 eV.", "substrate": {"about": "Its own lines are of a hole on one atom near the clean slab's middle, which is only 4 Å under its outermost atoms, moved by their initial-state shifts to the mean of that element's atoms there.", "binding_energy_eV": {"Si 2p3/2": {"r²SCAN": 103.85, "HSE06": 103.91, "PBEsol": 103.99}}, "standard_deviation_of_those_atoms'_levels_in_r²SCAN_eV": {"Si": 0.17}, "electronic_permittivity_in_the_slab's_middle_in_r²SCAN": 11.6, "change_of_the_vacuum_level_from_the_clean_face's_in_r²SCAN_eV": -0.28}, "lines": [{"line": "Sn 3d5/2", "atom": "Sn1", "which_is": "Sn in C6H18N3Sn, bonded to 3 N, and to Si of the surface", "atoms_like_it_with_itself": 1, "bond_lengths_ang": {"N": [2.03, 2.05, 2.07], "surface Si": [2.62]}, "height_over_the_clean_face's_outermost_heavy_atom_ang": 2.7, "binding_energy_eV": {"r²SCAN": 490.41, "HSE06": 490.45, "PBEsol": 490.24}, "shifts": [{"from": "free Sn(NMe2)4's Sn bonded to 4 N", "eV": {"r²SCAN": -1.07, "HSE06": -1.14, "PBEsol": -1.09}, "initial-state_part_in_r²SCAN_eV": 0.52, "final-state_part_in_r²SCAN_eV": -1.59}], "in_r²SCAN": {"bader_charge_without_and_with_the_hole_e": [1.61, 1.63], "species'_gain_of_bader_electrons_with_the_hole": 0.53, "correction_for_the_hole's_images_already_included_eV": 3.03}}, {"line": "N 1s", "atom": "N2", "which_is": "N in C2H6N, bonded to 2 C, and to Si of the surface", "atoms_like_it_with_itself": 1, "bond_lengths_ang": {"C": [1.46, 1.46], "surface Si": [1.74]}, "height_over_the_clean_face's_outermost_heavy_atom_ang": 1.7, "binding_energy_eV": {"r²SCAN": 402.79, "HSE06": 402.79, "PBEsol": 402.9}, "shifts": [{"from": "free Sn(NMe2)4's N bonded to 2 C and Sn", "eV": {"r²SCAN": -0.58, "HSE06": -0.65, "PBEsol": -0.65}, "initial-state_part_in_r²SCAN_eV": 0.62, "final-state_part_in_r²SCAN_eV": -1.2}], "in_r²SCAN": {"bader_charge_without_and_with_the_hole_e": [-1.54, -1.34], "species'_gain_of_bader_electrons_with_the_hole": 0.19, "correction_for_the_hole's_images_already_included_eV": 2.87}}, {"line": "C 1s", "atom": "C3", "which_is": "C in C2H6N, bonded to 3 H and N", "atoms_like_it_with_itself": 2, "bond_lengths_ang": {"H": [1.09, 1.09, 1.1], "N": [1.46]}, "height_over_the_clean_face's_outermost_heavy_atom_ang": 2.4, "binding_energy_eV": {"r²SCAN": 289.8, "HSE06": 289.79, "PBEsol": 289.71}, "shifts": [{"from": "free Sn(NMe2)4's C bonded to 3 H and N", "eV": {"r²SCAN": -1.17, "HSE06": -1.19, "PBEsol": -1.23}, "initial-state_part_in_r²SCAN_eV": 0.41, "final-state_part_in_r²SCAN_eV": -1.58}], "in_r²SCAN": {"bader_charge_without_and_with_the_hole_e": [0.35, -0.8], "species'_gain_of_bader_electrons_with_the_hole": 0.17, "correction_for_the_hole's_images_already_included_eV": 2.94}}, {"line": "N 1s", "atom": "N4", "which_is": "N in C6H18N3Sn, bonded to 2 C and Sn", "atoms_like_it_with_itself": 3, "bond_lengths_ang": {"C": [1.46, 1.46], "Sn": [2.07]}, "height_over_the_clean_face's_outermost_heavy_atom_ang": 4.0, "binding_energy_eV": {"r²SCAN": 402.29, "HSE06": 402.32, "PBEsol": 402.46}, "shifts": [{"from": "free Sn(NMe2)4's N bonded to 2 C and Sn", "eV": {"r²SCAN": -1.09, "HSE06": -1.12, "PBEsol": -1.09}, "initial-state_part_in_r²SCAN_eV": 0.27, "final-state_part_in_r²SCAN_eV": -1.36}], "in_r²SCAN": {"bader_charge_without_and_with_the_hole_e": [-1.2, -1.17], "species'_gain_of_bader_electrons_with_the_hole": 0.33, "range_of_the_like_atoms'_initial-state_shifts_from_this_one_eV": [-0.26, 0.07], "correction_for_the_hole's_images_already_included_eV": 3.2}}, {"line": "C 1s", "atom": "C5", "which_is": "C in C6H18N3Sn, bonded to 3 H and N", "atoms_like_it_with_itself": 6, "bond_lengths_ang": {"H": [1.09, 1.1, 1.1], "N": [1.46]}, "height_over_the_clean_face's_outermost_heavy_atom_ang": 5.3, "binding_energy_eV": {"r²SCAN": 290.07, "HSE06": 290.04, "PBEsol": 290.05}, "shifts": [{"from": "free Sn(NMe2)4's C bonded to 3 H and N", "eV": {"r²SCAN": -0.9, "HSE06": -0.94, "PBEsol": -0.9}, "initial-state_part_in_r²SCAN_eV": 0.26, "final-state_part_in_r²SCAN_eV": -1.16}], "in_r²SCAN": {"bader_charge_without_and_with_the_hole_e": [0.38, -0.78], "species'_gain_of_bader_electrons_with_the_hole": 0.29, "range_of_the_like_atoms'_initial-state_shifts_from_this_one_eV": [-0.18, 0.06], "correction_for_the_hole's_images_already_included_eV": 3.45}}, {"line": "Si 2p3/2", "atom": "Si6", "which_is": "surface Si bonded to H and 2 Si, and to Sn of the species", "atoms_like_it_with_itself": 1, "bond_lengths_ang": {"H": [1.5], "Si": [2.36, 2.36], "species Sn": [2.62]}, "height_over_the_clean_face's_outermost_heavy_atom_ang": 0.1, "binding_energy_eV": {"r²SCAN": 104.15, "HSE06": 104.24, "PBEsol": 104.23}, "shifts": [{"from": "the substrate's own line", "eV": {"r²SCAN": 0.3, "HSE06": 0.33, "PBEsol": 0.24}, "initial-state_part_in_r²SCAN_eV": 0.17, "final-state_part_in_r²SCAN_eV": 0.13}], "in_r²SCAN": {"bader_charge_without_and_with_the_hole_e": [0.48, -0.58], "correction_for_the_hole's_images_already_included_eV": 2.78}}, {"line": "Si 2p3/2", "atom": "Si7", "which_is": "surface Si bonded to H and 2 Si, and to N of the species", "atoms_like_it_with_itself": 1, "bond_lengths_ang": {"H": [1.51], "Si": [2.35, 2.35], "species N": [1.74]}, "height_over_the_clean_face's_outermost_heavy_atom_ang": 0.1, "binding_energy_eV": {"r²SCAN": 104.45, "HSE06": 104.5, "PBEsol": 104.45}, "shifts": [{"from": "the substrate's own line", "eV": {"r²SCAN": 0.6, "HSE06": 0.59, "PBEsol": 0.46}, "initial-state_part_in_r²SCAN_eV": 0.09, "final-state_part_in_r²SCAN_eV": 0.51}], "in_r²SCAN": {"bader_charge_without_and_with_the_hole_e": [1.46, 0.36], "correction_for_the_hole's_images_already_included_eV": 2.67}}], "agreement_of_the_functionals": {"shifts_whose_sign_they_agree_on": 7, "shifts_whose_sign_they_disagree_on": 0, "their_mean_span": "0.07 eV, or 9% of the shifts' mean size"}, "clean_face's_top_atoms'_binding_energies_in_r²SCAN_eV": ["Si bonded to H and 3 Si, 0.0 Å deep: 104.12", "Si bonded to 4 Si, 1.2 Å deep: 103.87"], "structure": {"about": "In Å, with z along the outward normal. The atoms with lines are numbered, and the rest of the species and the slab's nearest atoms follow.", "cell_ang": [[10.872, 0.0, 0.0], [0.0, 10.872, 0.0], [0.0, 0.0, 25.0]], "atoms": ["Sn1 0.00 0.00 0.00", "N2 -2.83 2.62 -1.02", "C3 -1.69 3.22 -0.36", "N4 -1.63 0.31 1.24", "C5 -1.33 -0.06 2.61", "Si6 -0.09 -0.07 -2.62", "Si7 -3.24 3.09 -2.65", "C 0.15 -3.03 -0.15", "N 0.76 -1.85 0.41", "C 1.42 -2.13 1.68", "H -0.66 -3.45 0.48", "H 0.90 -3.82 -0.29", "H -0.28 -2.82 -1.14", "H 1.79 -1.21 2.12", "H 2.27 -2.81 1.52", "H 0.74 -2.61 2.40", "C 1.27 2.38 1.50", "N 1.47 1.08 0.90", "C 2.84 0.83 0.51", "H 0.24 2.49 1.84", "H 1.50 3.22 0.81", "H 1.93 2.49 2.37", "H 3.50 0.86 1.40", "H 2.94 -0.16 0.06", "H 3.23 1.57 -0.20", "C -2.83 -0.38 0.78", "H -3.68 -0.11 1.41", "H -3.06 -0.10 -0.25", "H -2.74 -1.48 0.82", "H -2.13 0.29 3.27", "H -0.39 0.39 2.94", "H -1.25 -1.16 2.75", "C -4.00 2.60 -0.14", "H -1.54 2.71 0.60", "H -1.82 4.30 -0.17", "H -0.78 3.10 -0.96", "H -3.74 2.10 0.79", "H -4.83 2.06 -0.60", "H -4.34 3.62 0.10", "H 0.98 -1.13 -2.63", "H -4.29 4.16 -2.55", "H 2.27 3.08 -1.34", "H -0.17 5.47 -1.38", "H 2.59 8.22 -1.36", "Si -4.36 1.46 -3.92", "Si -1.62 4.18 -3.95", "Si -1.73 -1.18 -3.91", "Si 1.01 1.56 -3.92", "H -5.64 -0.05 -1.33", "H -3.19 -2.52 -1.35", "Si 0.20 5.10 -2.77", "H 4.98 5.73 -1.35", "Si -3.55 -2.10 -2.73", "Si 1.90 3.40 -2.75", "Si -5.25 -0.38 -2.73", "Si 2.93 7.81 -2.75", "Si 1.14 6.89 -3.98"]}, "run_times": ["the ground state of a slab in VASP, in PBEsol and then r²SCAN, with its answer to a field (117 atoms): 594 s on 16 vCPUs (AMD EPYC).", "the ground state of a slab in VASP, in PBEsol and then r²SCAN and then HSE06 (117 atoms): 859 s on 16 vCPUs (AMD EPYC).", "a core hole of a slab in VASP, in PBEsol and then r²SCAN, 7 runs (117 atoms): 265 to 523 s each on 16 vCPUs (AMD EPYC, Intel Xeon).", "a core hole of a slab in VASP, in PBEsol and then r²SCAN and then HSE06, 7 runs (117 atoms): 388 to 684 s each on 16 vCPUs (AMD EPYC, Intel Xeon)."]}